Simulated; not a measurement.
{"formula": "Mn2NbO3(PO4)", "space_group": "Cm", "property": "refractive index and optical absorption", "method": {"name": "r²SCAN+U by independent particles, moved to HSE06's gap, without excitons, local fields, phonons or spin–orbit coupling", "program": "dft", "known_error": "We have no test on magnets, and in our tests on 54 other crystals with direct gaps over 1.2 eV, it missed the refractive index measured below the gap by 3% on average."}, "notes": ["In a magnet one shift for all transitions is crude, and those within an ion's own shell, which colour many such crystals, are missing.", "The onsets share the error of HSE06's gap. In our tests on 44 magnetic insulators of 3d metals, HSE06 missed the measured gap, mostly an edge of absorption, by 0.7 eV on average, and was usually too wide.", "The remaining notes are on the crystal's structure and ground state.", "In our tests on oxides of divalent Mn or Ni, the gap in r²SCAN with a U was mostly too narrow, by up to 1.8 eV.", "r²SCAN+U can choose the wrong magnetic order, or give one to a crystal that really has none."], "values": {"refractive_index_at_long_wavelengths": 1.88, "electronic_permittivity": 3.54, "refractive_index_at_589_nm": 1.93, "refractive_index_at_589_nm_by_polarisation": {"at 3° from a": 1.87, "along b": 1.95, "nearly perpendicular to the ab plane": 1.97}, "birefringence_at_long_wavelengths": 0.087, "birefringence_at_589_nm": 0.098, "abbe_number": 27, "onset_of_direct_absorption_at_1_per_μm_eV": 4.13, "onset_above_band_gap_eV": 0.11, "onset_of_direct_absorption_at_10_per_μm_eV": 4.17, "direct_absorption_at_589_nm_per_μm": 0, "efficiency_of_an_ideal_solar_cell_0.5_μm_thick_by_direct_absorption_percent": 0.0}, "structure": {"cell": {"a": 6.532, "b": 8.741, "c": 5.048, "beta": 102.16}, "sites": [["Mn", "4b", 0, 0.1947, 0], ["Nb", "2a", 0.2504, 0, 0.5853], ["P", "2a", 0.7302, 0, 0.3962], ["O", "2a", 0.1207, 0, 0.2209], ["O", "2a", 0.5364, 0, 0.529], ["O", "2a", 0.9209, 0, 0.6405], ["O", "4b", 0.2277, 0.3548, 0.2252], ["O", "4b", 0.2596, 0.1767, 0.7864]], "relaxed_in": "r²SCAN+U (U = 1.7 eV on Mn)", "starting_structure": "a calculated one from the Open Quantum Materials Database"}, "ground_state": {"method": "r²SCAN+U", "program": "dft", "energy_above_hull_meV_per_atom": 31, "magnetic_order": "antiferromagnetic"}, "notes_on_the_results": {"notes": ["Every transition is moved up by 0.99 eV, which makes the least direct gap 4.13 eV, as in HSE06. The band gap in HSE06 is 4.02 eV, and without phonons nothing is absorbed between the two.", "The transition across r²SCAN+U's least direct gap is weak: its Kane energy 2|p|²/m is 0.26 eV, as a mean over polarisations. No transition at that point up to 3.0 eV higher has a mean Kane energy of 1 eV. But absorption is strong just above that gap, so the transition across the least direct gap doesn't describe the edge.", "The polarisations' onsets lie close together: their spread, from where one reaches 1 per μm to where all do, is 0.04 eV.", "Up to 11 eV, the mean ε₂, smoothed, has peaks of 2.5 at 4.3 eV, 2.8 at 6.7 eV and 3.7 at 9.3 eV."]}, "run_times": {"this_property": ["HSE06 single point with band energies (22 atoms, 3×3×3 k-mesh, bands at 8 k-points, spin-polarised): 1.7 min on 16 vCPUs (AMD EPYC).", "r²SCAN+U single point with independent-particle optics, 2 runs (22 atoms, 144 k-points, spin-polarised): 45 s (1 k-point for the optics, 64 empty bands) and 21 min (93 empty bands) on 16 vCPUs (AMD EPYC).", "Together these used 6.1 vCPU-hours."]}}